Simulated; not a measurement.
{"material": "amorphous Ga₀.₆Si₀.₄O₁.₇ on GaN", "family": "amorphous insulators on GaN and silicon carbide", "design": {"channel": "GaN", "host": "Ga", "guest": "Si", "share": 0.4, "nitrogen": 0}, "what": "one periodic stack of amorphous Ga₀.₆Si₀.₄O₁.₇ and GaN(0001), with two interfaces", "formula": "Ga148H18N120O89Si19", "method": "Quenched from the melt with the learned potential PET-MAD, and partly relaxed in r²SCAN with the channel's inner planes held. The barriers use this stack's line-up, HSE06 edges for the channel, and dielectric-dependent PBE0 edges for the vibrating glass. The channel is two mirrored halves, whose backs are capped with hydrogen and face each other across a gap.", "check_against_measurements": {"summary": "Barriers for holes were compared with 18 photoemission values from three groups, mostly of simple oxides on GaN. A change of insulator within one group's values was 0.63 eV off, against 1.03 eV for predicting no change, but among the metal oxides alone it was hardly better than predicting no change. Barriers for electrons failed the same check (1.6 eV off, no better than no change), and oxynitrides, the interface's own dipole and the other properties are unchecked.", "properties": {"barrier for holes": {"bar": "missed, with an error in a change of 0.63 eV, where 0.5 was allowed and predicting no change gives 1.03", "least_change_taken_as_resolved": "0.65 eV"}}, "failed": {"barrier for electrons": "an error in a change of 1.63 eV, against a bar of 0.50 and 1.60 for predicting no change"}}, "known_limit": "Against 12 measured cases on GaN and SiC, ten of this method's conduction edges were within about 0.8 eV, as often high as low. MgO's was about 3 eV too low, and that of an oxide of Al and Ti 1.5 eV too high. So a change in the barrier for electrons between insulators was no better than predicting none.", "caveats": ["By our own rule, a cell is partly crystallised if its cations' strongest Bragg peak is over half a perfect crystal's. Glassy ones have 0.15 to 0.4 of it, and some lie between.", "The hybrid's gaps of these glasses can miss those of real films by about 2 eV either way. Silica's is 9.9 eV against a measured 8.9 (Afanas'ev and Stesmans, 2000), and MgO's barriers on GaN are 2.3 eV for holes and 0.1 for electrons, against a measured 1.2 and 2.8 (Supardan and colleagues, 2019)."], "against_photoemission": "This very pair wasn't compared. In the check's Ga₂O₃ on GaN, the insulator's conduction edge over the channel's valence edge is 0.38 eV below one group's measured value, and the barrier for holes is within 0.1 eV of one group's measured value. This design may miss by another amount.", "quench_ps": 13.8, "partly_crystallised": false, "strongest_bragg_peak_of_the_cations": 0.178, "barriers_ev": {"electrons": 2.173, "holes": 1.062}, "r2scan_gap_at_one_k_point_ev": 1.599, "largest_force_left_ev_angstrom": 0.144, "structure_from_learned_potential": {"lattice_angstrom": [[9.567, 5.524, 0.0], [-9.567, 5.524, 0.0], [0.0, 0.0, 48.169]], "sites_fractional": [["Ga", 0.9814, 0.4858, 0.5837], ["Ga", 0.165, 0.8366, 0.5829], ["Ga", 0.9979, 0.002, 0.5836], ["Ga", 0.1649, 0.3367, 0.5813], ["Ga", 0.3321, 0.6669, 0.5826], ["Ga", 0.3286, 0.1661, 0.5815], ["Ga", 0.5002, 0.5046, 0.5782], ["Ga", 0.6651, 0.8377, 0.5827], ["Ga", 0.4973, 0.9991, 0.5837], ["Ga", 0.6586, 0.3347, 0.5799], ["Ga", 0.8324, 0.6739, 0.5846], ["Ga", 0.8298, 0.1831, 0.5835], ["N", 0.1572, 0.6598, 0.5721], ["N", 0.3357, 0.0044, 0.5687], ["N", 0.1628, 0.1679, 0.5695], ["N", 0.3303, 0.5012, 0.5682], ["N", 0.4952, 0.8324, 0.569], ["N", 0.4924, 0.3333, 0.5674], ["N", 0.6684, 0.6709, 0.5681], ["N", 0.8329, 0.0113, 0.5716], ["N", 0.6608, 0.1683, 0.5687], ["N", 0.8281, 0.5035, 0.5699], ["N", 0.9989, 0.838, 0.5692], ["N", 0.0005, 0.3358, 0.5681], ["Ga", 0.1651, 0.6655, 0.5297], ["Ga", 0.3345, 0.0008, 0.5286], ["Ga", 0.1659, 0.1663, 0.5287], ["Ga", 0.3325, 0.5003, 0.5279], ["Ga", 0.4996, 0.8333, 0.5287], ["Ga", 0.4987, 0.3326, 0.5274], ["Ga", 0.6684, 0.668, 0.5282], ["Ga", 0.8336, 0.002, 0.5297], ["Ga", 0.6657, 0.1659, 0.5285], ["Ga", 0.8334, 0.5015, 0.5289], ["Ga", 0.9998, 0.8339, 0.529], ["Ga", 0.9997, 0.3336, 0.5281], ["N", 0.0, 0.5, 0.5153], ["N", 0.1667, 0.8333, 0.5153], ["N", 0.0, 0.0, 0.5153], ["N", 0.1667, 0.3333, 0.5153], ["N", 0.3333, 0.6667, 0.5153], ["N", 0.3333, 0.1667, 0.5153], ["N", 0.5, 0.5, 0.5153], ["N", 0.6667, 0.8333, 0.5153], ["N", 0.5, 0.0, 0.5153], ["N", 0.6667, 0.3333, 0.5153], ["N", 0.8333, 0.6667, 0.5153], ["N", 0.8333, 0.1667, 0.5153], ["Ga", 0.0, 0.5, 0.4746], ["Ga", 0.1667, 0.8333, 0.4746], ["Ga", 0.0, 0.0, 0.4746], ["Ga", 0.1667, 0.3333, 0.4746], ["Ga", 0.3333, 0.6667, 0.4746], ["Ga", 0.3333, 0.1667, 0.4746], ["Ga", 0.5, 0.5, 0.4746], ["Ga", 0.6667, 0.8333, 0.4746], ["Ga", 0.5, 0.0, 0.4746], ["Ga", 0.6667, 0.3333, 0.4746], ["Ga", 0.8333, 0.6667, 0.4746], ["Ga", 0.8333, 0.1667, 0.4746], ["N", 0.1667, 0.6667, 0.4614], ["N", 0.3333, 1.0, 0.4614], ["N", 0.1667, 0.1667, 0.4614], ["N", 0.3333, 0.5, 0.4614], ["N", 0.5, 0.8333, 0.4614], ["N", 0.5, 0.3333, 0.4614], ["N", 0.6667, 0.6667, 0.4614], ["N", 0.8333, 1.0, 0.4614], ["N", 0.6667, 0.1667, 0.4614], ["N", 0.8333, 0.5, 0.4614], ["N", 0.0, 0.8333, 0.4614], ["N", 1.0, 0.3333, 0.4614], ["Ga", 0.1667, 0.6667, 0.4207], ["Ga", 0.3333, 1.0, 0.4207], ["Ga", 0.1667, 0.1667, 0.4207], ["Ga", 0.3333, 0.5, 0.4207], ["Ga", 0.5, 0.8333, 0.4207], ["Ga", 0.5, 0.3333, 0.4207], ["Ga", 0.6667, 0.6667, 0.4207], ["Ga", 0.8333, 1.0, 0.4207], ["Ga", 0.6667, 0.1667, 0.4207], ["Ga", 0.8333, 0.5, 0.4207], ["Ga", 0.0, 0.8333, 0.4207], ["Ga", 1.0, 0.3333, 0.4207], ["N", 0.0, 0.5, 0.4074], ["N", 0.1667, 0.8333, 0.4074], ["N", 0.0, 0.0, 0.4074], ["N", 0.1667, 0.3333, 0.4074], ["N", 0.3333, 0.6667, 0.4074], ["N", 0.3333, 0.1667, 0.4074], ["N", 0.5, 0.5, 0.4074], ["N", 0.6667, 0.8333, 0.4074], ["N", 0.5, 0.0, 0.4074], ["N", 0.6667, 0.3333, 0.4074], ["N", 0.8333, 0.6667, 0.4074], ["N", 0.8333, 0.1667, 0.4074], ["Ga", 0.0, 0.5, 0.3668], ["Ga", 0.1667, 0.8333, 0.3668], ["Ga", 0.0, 0.0, 0.3668], ["Ga", 0.1667, 0.3333, 0.3668], ["Ga", 0.3333, 0.6667, 0.3668], ["Ga", 0.3333, 0.1667, 0.3668], ["Ga", 0.5, 0.5, 0.3668], ["Ga", 0.6667, 0.8333, 0.3668], ["Ga", 0.5, 0.0, 0.3668], ["Ga", 0.6667, 0.3333, 0.3668], ["Ga", 0.8333, 0.6667, 0.3668], ["Ga", 0.8333, 0.1667, 0.3668], ["N", 0.1667, 0.6667, 0.3535], ["N", 0.3333, 1.0, 0.3535], ["N", 0.1667, 0.1667, 0.3535], ["N", 0.3333, 0.5, 0.3535], ["N", 0.5, 0.8333, 0.3535], ["N", 0.5, 0.3333, 0.3535], ["N", 0.6667, 0.6667, 0.3535], ["N", 0.8333, 1.0, 0.3535], ["N", 0.6667, 0.1667, 0.3535], ["N", 0.8333, 0.5, 0.3535], ["N", 0.0, 0.8333, 0.3535], ["N", 1.0, 0.3333, 0.3535], ["H", 0.3333, 1.0, 0.3323], ["H", 0.1667, 0.1667, 0.3323], ["H", 0.3333, 0.5, 0.3323], ["H", 0.5, 0.8333, 0.3323], ["H", 0.6667, 0.6667, 0.3323], ["H", 0.6667, 0.1667, 0.3323], ["H", 0.8333, 0.5, 0.3323], ["H", 0.0, 0.8333, 0.3323], ["H", 1.0, 0.3333, 0.3323], ["Ga", 0.0066, 0.4955, 0.0023], ["Ga", 0.1711, 0.829, 0.9992], ["Ga", 0.0109, 0.0026, 0.0023], ["Ga", 0.1741, 0.3341, 0.0017], ["Ga", 0.3385, 0.6689, 0.9996], ["Ga", 0.3398, 0.1721, 0.0019], ["Ga", 0.5078, 0.5053, 0.9987], ["Ga", 0.6733, 0.836, 0.0029], ["Ga", 0.5001, 0.0028, 0.9985], ["Ga", 0.6679, 0.3349, 0.9985], ["Ga", 0.8423, 0.6645, 0.9987], ["Ga", 0.838, 0.1632, 0.0019], ["N", 0.1725, 0.6657, 0.014], ["N", 0.3333, 0.9992, 0.013], ["N", 0.1734, 0.1689, 0.0152], ["N", 0.3418, 0.5044, 0.0127], ["N", 0.5042, 0.8385, 0.0132], ["N", 0.5072, 0.3403, 0.0138], ["N", 0.6766, 0.6678, 0.013], ["N", 0.841, 0.9993, 0.015], ["N", 0.669, 0.1677, 0.0116], ["N", 0.8369, 0.4969, 0.0128], ["N", 0.0052, 0.83, 0.0125], ["N", 0.0044, 0.3295, 0.0147], ["Ga", 0.168, 0.667, 0.0542], ["Ga", 0.3331, 0.9994, 0.0537], ["Ga", 0.1676, 0.1672, 0.0549], ["Ga", 0.3351, 0.5011, 0.0537], ["Ga", 0.5, 0.8344, 0.0538], ["Ga", 0.5014, 0.335, 0.054], ["Ga", 0.6681, 0.666, 0.0538], ["Ga", 0.8344, 0.0, 0.0549], ["Ga", 0.6663, 0.1669, 0.0533], ["Ga", 0.8331, 0.4993, 0.0536], ["Ga", 0.0005, 0.832, 0.0537], ["Ga", 0.0007, 0.3328, 0.0547], ["N", 0.0, 0.5, 0.0672], ["N", 0.1667, 0.8333, 0.0672], ["N", 0.0, 0.0, 0.0672], ["N", 0.1667, 0.3333, 0.0672], ["N", 0.3333, 0.6667, 0.0672], ["N", 0.3333, 0.1667, 0.0672], ["N", 0.5, 0.5, 0.0672], ["N", 0.6667, 0.8333, 0.0672], ["N", 0.5, 0.0, 0.0672], ["N", 0.6667, 0.3333, 0.0672], ["N", 0.8333, 0.6667, 0.0672], ["N", 0.8333, 0.1667, 0.0672], ["Ga", 0.0, 0.5, 0.1078], ["Ga", 0.1667, 0.8333, 0.1078], ["Ga", 0.0, 0.0, 0.1078], ["Ga", 0.1667, 0.3333, 0.1078], ["Ga", 0.3333, 0.6667, 0.1078], ["Ga", 0.3333, 0.1667, 0.1078], ["Ga", 0.5, 0.5, 0.1078], ["Ga", 0.6667, 0.8333, 0.1078], ["Ga", 0.5, 0.0, 0.1078], ["Ga", 0.6667, 0.3333, 0.1078], ["Ga", 0.8333, 0.6667, 0.1078], ["Ga", 0.8333, 0.1667, 0.1078], ["N", 0.1667, 0.6667, 0.1211], ["N", 0.3333, 1.0, 0.1211], ["N", 0.1667, 0.1667, 0.1211], ["N", 0.3333, 0.5, 0.1211], ["N", 0.5, 0.8333, 0.1211], ["N", 0.5, 0.3333, 0.1211], ["N", 0.6667, 0.6667, 0.1211], ["N", 0.8333, 1.0, 0.1211], ["N", 0.6667, 0.1667, 0.1211], ["N", 0.8333, 0.5, 0.1211], ["N", 0.0, 0.8333, 0.1211], ["N", 1.0, 0.3333, 0.1211], ["Ga", 0.1667, 0.6667, 0.1618], ["Ga", 0.3333, 1.0, 0.1618], ["Ga", 0.1667, 0.1667, 0.1618], ["Ga", 0.3333, 0.5, 0.1618], ["Ga", 0.5, 0.8333, 0.1618], ["Ga", 0.5, 0.3333, 0.1618], ["Ga", 0.6667, 0.6667, 0.1618], ["Ga", 0.8333, 1.0, 0.1618], ["Ga", 0.6667, 0.1667, 0.1618], ["Ga", 0.8333, 0.5, 0.1618], ["Ga", 0.0, 0.8333, 0.1618], ["Ga", 1.0, 0.3333, 0.1618], ["N", 0.0, 0.5, 0.175], ["N", 0.1667, 0.8333, 0.175], ["N", 0.0, 0.0, 0.175], ["N", 0.1667, 0.3333, 0.175], ["N", 0.3333, 0.6667, 0.175], ["N", 0.3333, 0.1667, 0.175], ["N", 0.5, 0.5, 0.175], ["N", 0.6667, 0.8333, 0.175], ["N", 0.5, 0.0, 0.175], ["N", 0.6667, 0.3333, 0.175], ["N", 0.8333, 0.6667, 0.175], ["N", 0.8333, 0.1667, 0.175], ["Ga", 0.0, 0.5, 0.2157], ["Ga", 0.1667, 0.8333, 0.2157], ["Ga", 0.0, 0.0, 0.2157], ["Ga", 0.1667, 0.3333, 0.2157], ["Ga", 0.3333, 0.6667, 0.2157], ["Ga", 0.3333, 0.1667, 0.2157], ["Ga", 0.5, 0.5, 0.2157], ["Ga", 0.6667, 0.8333, 0.2157], ["Ga", 0.5, 0.0, 0.2157], ["Ga", 0.6667, 0.3333, 0.2157], ["Ga", 0.8333, 0.6667, 0.2157], ["Ga", 0.8333, 0.1667, 0.2157], ["N", 0.1667, 0.6667, 0.229], ["N", 0.3333, 1.0, 0.229], ["N", 0.1667, 0.1667, 0.229], ["N", 0.3333, 0.5, 0.229], ["N", 0.5, 0.8333, 0.229], ["N", 0.5, 0.3333, 0.229], ["N", 0.6667, 0.6667, 0.229], ["N", 0.8333, 1.0, 0.229], ["N", 0.6667, 0.1667, 0.229], ["N", 0.8333, 0.5, 0.229], ["N", 0.0, 0.8333, 0.229], ["N", 1.0, 0.3333, 0.229], ["H", 0.3333, 1.0, 0.2501], ["H", 0.1667, 0.1667, 0.2501], ["H", 0.3333, 0.5, 0.2501], ["H", 0.5, 0.8333, 0.2501], ["H", 0.6667, 0.6667, 0.2501], ["H", 0.6667, 0.1667, 0.2501], ["H", 0.8333, 0.5, 0.2501], ["H", 0.0, 0.8333, 0.2501], ["H", 1.0, 0.3333, 0.2501], ["Ga", 0.6776, 0.5096, 0.9437], ["Si", 0.4823, 0.3525, 0.6317], ["O", 0.5541, 0.667, 0.9043], ["O", 0.6279, 0.2684, 0.7601], ["O", 0.4001, 0.8585, 0.8268], ["O", 0.0296, 0.0141, 0.964], ["Ga", 0.4579, 0.7875, 0.7989], ["Ga", 0.066, 0.2234, 0.8835], ["O", 0.3545, 0.0762, 0.7542], ["Ga", 0.3494, 0.8439, 0.9418], ["Ga", 0.6135, 0.3946, 0.6913], ["O", 0.0632, 0.9326, 0.8923], ["Si", 0.2917, 0.3415, 0.7525], ["Ga", 0.9617, 0.5934, 0.6693], ["O", 0.2162, 0.8963, 0.6175], ["O", 0.5091, 0.1512, 0.8072], ["O", 0.8298, 0.8894, 0.9194], ["O", 0.0645, 0.3503, 0.8001], ["O", 0.8232, 0.3293, 0.7237], ["Si", 0.7602, 0.8975, 0.8002], ["O", 0.2874, 0.1394, 0.8217], ["O", 0.4876, 0.3692, 0.6638], ["Si", 0.5864, 0.5966, 0.8216], ["Ga", 0.9324, 0.8398, 0.644], ["Ga", 0.9487, 0.3999, 0.7844], ["O", 0.1346, 0.7188, 0.8487], ["O", 0.8326, 0.4427, 0.8011], ["O", 0.3839, 0.8903, 0.6639], ["Ga", 0.1868, 0.1671, 0.9448], ["O", 0.6036, 0.1641, 0.6611], ["Si", 0.7404, 0.0122, 0.8583], ["Si", 0.2314, 0.9895, 0.8953], ["O", 0.8608, 0.686, 0.6216], ["Si", 0.9542, 0.4156, 0.8954], ["Si", 0.2056, 0.2134, 0.8359], ["O", 0.516, 0.2376, 0.7117], ["O", 0.8591, 0.63, 0.9588], ["O", 0.8065, 0.7519, 0.8766], ["O", 0.3308, 0.2203, 0.6205], ["Ga", 0.0149, 0.3096, 0.9473], ["O", 0.4607, 0.0145, 0.9602], ["Ga", 0.3211, 0.043, 0.7905], ["O", 0.3504, 0.207, 0.9646], ["O", 0.0538, 0.3789, 0.877], ["O", 0.7492, 0.9943, 0.8257], ["O", 0.4968, 0.496, 0.6177], ["Ga", 0.0199, 0.6235, 0.9452], ["Ga", 0.5372, 0.6242, 0.7084], ["O", 0.8961, 0.9824, 0.7822], ["O", 0.6281, 0.0518, 0.7349], ["Si", 0.5402, 0.0008, 0.6529], ["O", 0.6339, 0.3393, 0.96], ["Ga", 0.0177, 0.1654, 0.7892], ["O", 0.5682, 0.6951, 0.6707], ["O", 0.1004, 0.5995, 0.6431], ["O", 0.4995, 0.8442, 0.9208], ["Ga", 0.5233, 0.6655, 0.6341], ["O", 0.3074, 0.482, 0.7684], ["O", 0.6893, 0.8542, 0.9648], ["Si", 0.6973, 0.8582, 0.6798], ["O", 0.8163, 0.3975, 0.8809], ["O", 0.8897, 0.0315, 0.8739], ["O", 0.048, 0.1344, 0.8258], ["O", 0.7259, 0.749, 0.8143], ["O", 0.372, 0.698, 0.9614], ["Si", 0.7281, 0.205, 0.7463], ["O", 0.8401, 0.2195, 0.7694], ["O", 0.3374, 0.6749, 0.8812], ["O", 0.0274, 0.5669, 0.7014], ["O", 0.1756, 0.3254, 0.9636], ["Ga", 0.4304, 0.1371, 0.8421], ["O", 0.5848, 0.1929, 0.9098], ["O", 0.6728, 0.8091, 0.619], ["O", 0.627, 0.864, 0.7796], ["Ga", 0.1989, 0.5054, 0.641], ["O", 0.6383, 0.5427, 0.7116], ["Si", 0.9043, 0.9023, 0.8904], ["O", 0.3857, 0.7949, 0.7638], ["O", 0.2147, 0.6295, 0.8039], ["O", 0.577, 0.568, 0.8556], ["Ga", 0.2733, 0.6148, 0.7508], ["O", 0.6684, 0.5172, 0.9066], ["Ga", 0.1544, 0.1849, 0.6378], ["Ga", 0.8623, 0.9945, 0.9492], ["Ga", 0.4787, 0.1761, 0.9403], ["Ga", 0.1954, 0.7114, 0.8821], ["O", 0.6706, 0.8328, 0.7137], ["Ga", 0.5569, 0.8654, 0.7408], ["Si", 0.1857, 0.3408, 0.6923], ["O", 0.5798, 0.2769, 0.8582], ["O", 0.4178, 0.6725, 0.7244], ["Si", 0.6684, 0.2486, 0.8809], ["O", 0.0589, 0.1862, 0.9213], ["O", 0.0475, 0.5839, 0.9073], ["O", 0.161, 0.2063, 0.7649], ["O", 0.846, 0.8828, 0.6708], ["O", 0.1472, 0.2021, 0.6744], ["O", 0.0734, 0.4975, 0.7493], ["O", 0.2917, 0.108, 0.9196], ["Ga", 0.7335, 0.3061, 0.6411], ["O", 0.612, 0.8664, 0.8698], ["O", 0.6084, 0.3336, 0.6177], ["Si", 0.2296, 0.7686, 0.8207], ["O", 0.6521, 0.9636, 0.6672], ["O", 0.294, 0.3777, 0.8299], ["O", 0.7805, 0.4463, 0.6674], ["O", 0.1477, 0.337, 0.6205], ["O", 0.0452, 0.7857, 0.6653], ["O", 0.3209, 0.0124, 0.8682], ["Si", 0.4765, 0.2262, 0.7436], ["Ga", 0.2541, 0.4823, 0.8076], ["O", 0.5496, 0.5573, 0.9601], ["O", 0.3527, 0.6441, 0.6212], ["Si", 0.6546, 0.6197, 0.8848], ["O", 0.5533, 0.0006, 0.6191], ["O", 0.0261, 0.4816, 0.9646], ["O", 0.8576, 0.3236, 0.6131], ["O", 0.1696, 0.7858, 0.9608], ["O", 0.203, 0.1983, 0.8699], ["O", 0.4583, 0.6285, 0.8133], ["O", 0.0457, 0.335, 0.7046], ["O", 0.4373, 0.3406, 0.7558], ["O", 0.1972, 0.8667, 0.8009], ["O", 0.5838, 0.4673, 0.8065], ["Si", 0.4935, 0.7684, 0.8912], ["Ga", 0.5382, 0.715, 0.9449], ["O", 0.0251, 0.0138, 0.6227], ["Si", 0.9901, 0.4311, 0.7191], ["O", 0.2459, 0.8544, 0.9092], ["Ga", 0.6449, 0.3443, 0.7993], ["O", 0.8655, 0.1501, 0.9644], ["O", 0.9011, 0.3193, 0.9222], ["Ga", 0.2118, 0.808, 0.6485], ["O", 0.2678, 0.4781, 0.6725], ["O", 0.7169, 0.1364, 0.869], ["O", 0.2853, 0.3646, 0.719]]}, "structure_after_r2scan": {"lattice_angstrom": [[9.567, 5.524, 0.0], [-9.567, 5.524, 0.0], [0.0, 0.0, 48.169]], "sites_fractional": [["Ga", 0.9838, 0.488, 0.5832], ["Ga", 0.1636, 0.8361, 0.5829], ["Ga", 0.9959, 0.9998, 0.5836], ["Ga", 0.1638, 0.3353, 0.5815], ["Ga", 0.3315, 0.6657, 0.5829], ["Ga", 0.3273, 0.1651, 0.5814], ["Ga", 0.4992, 0.503, 0.5784], ["Ga", 0.6636, 0.836, 0.5827], ["Ga", 0.497, 0.998, 0.5835], ["Ga", 0.6578, 0.3327, 0.5803], ["Ga", 0.8313, 0.6727, 0.5844], ["Ga", 0.8289, 0.1818, 0.5841], ["N", 0.1583, 0.6608, 0.5718], ["N", 0.3345, 0.0032, 0.5689], ["N", 0.1614, 0.1666, 0.5694], ["N", 0.3295, 0.5001, 0.5683], ["N", 0.4942, 0.8312, 0.5689], ["N", 0.4919, 0.3322, 0.5674], ["N", 0.6669, 0.6694, 0.568], ["N", 0.8314, 0.0097, 0.5716], ["N", 0.6601, 0.167, 0.5687], ["N", 0.8276, 0.5018, 0.57], ["N", 0.9974, 0.8367, 0.569], ["N", 0.9993, 0.3353, 0.5683], ["Ga", 0.1655, 0.6658, 0.5297], ["Ga", 0.3345, 0.0007, 0.5288], ["Ga", 0.1656, 0.1662, 0.5287], ["Ga", 0.3324, 0.5003, 0.5281], ["Ga", 0.4993, 0.8331, 0.5288], ["Ga", 0.4988, 0.3327, 0.5276], ["Ga", 0.6681, 0.6678, 0.5283], ["Ga", 0.8334, 0.002, 0.5298], ["Ga", 0.6657, 0.1659, 0.5286], ["Ga", 0.8331, 0.5014, 0.529], ["Ga", 0.9995, 0.8339, 0.529], ["Ga", 0.9996, 0.3334, 0.5282], ["N", 0.0, 0.5, 0.5153], ["N", 0.1667, 0.8333, 0.5153], ["N", 0.0, 0.0, 0.5153], ["N", 0.1667, 0.3333, 0.5153], ["N", 0.3333, 0.6667, 0.5153], ["N", 0.3333, 0.1667, 0.5153], ["N", 0.5, 0.5, 0.5153], ["N", 0.6667, 0.8333, 0.5153], ["N", 0.5, 0.0, 0.5153], ["N", 0.6667, 0.3333, 0.5153], ["N", 0.8333, 0.6667, 0.5153], ["N", 0.8333, 0.1667, 0.5153], ["Ga", 0.0, 0.5, 0.4746], ["Ga", 0.1667, 0.8333, 0.4746], ["Ga", 0.0, 0.0, 0.4746], ["Ga", 0.1667, 0.3333, 0.4746], ["Ga", 0.3333, 0.6667, 0.4746], ["Ga", 0.3333, 0.1667, 0.4746], ["Ga", 0.5, 0.5, 0.4746], ["Ga", 0.6667, 0.8333, 0.4746], ["Ga", 0.5, 0.0, 0.4746], ["Ga", 0.6667, 0.3333, 0.4746], ["Ga", 0.8333, 0.6667, 0.4746], ["Ga", 0.8333, 0.1667, 0.4746], ["N", 0.1667, 0.6667, 0.4614], ["N", 0.3333, 1.0, 0.4614], ["N", 0.1667, 0.1667, 0.4614], ["N", 0.3333, 0.5, 0.4614], ["N", 0.5, 0.8333, 0.4614], ["N", 0.5, 0.3333, 0.4614], ["N", 0.6667, 0.6667, 0.4614], ["N", 0.8333, 1.0, 0.4614], ["N", 0.6667, 0.1667, 0.4614], ["N", 0.8333, 0.5, 0.4614], ["N", 0.0, 0.8333, 0.4614], ["N", 1.0, 0.3333, 0.4614], ["Ga", 0.1667, 0.6667, 0.4207], ["Ga", 0.3333, 1.0, 0.4207], ["Ga", 0.1667, 0.1667, 0.4207], ["Ga", 0.3333, 0.5, 0.4207], ["Ga", 0.5, 0.8333, 0.4207], ["Ga", 0.5, 0.3333, 0.4207], ["Ga", 0.6667, 0.6667, 0.4207], ["Ga", 0.8333, 1.0, 0.4207], ["Ga", 0.6667, 0.1667, 0.4207], ["Ga", 0.8333, 0.5, 0.4207], ["Ga", 0.0, 0.8333, 0.4207], ["Ga", 1.0, 0.3333, 0.4207], ["N", 0.0, 0.5, 0.4074], ["N", 0.1667, 0.8333, 0.4074], ["N", 0.0, 0.0, 0.4074], ["N", 0.1667, 0.3333, 0.4074], ["N", 0.3333, 0.6667, 0.4074], ["N", 0.3333, 0.1667, 0.4074], ["N", 0.5, 0.5, 0.4074], ["N", 0.6667, 0.8333, 0.4074], ["N", 0.5, 0.0, 0.4074], ["N", 0.6667, 0.3333, 0.4074], ["N", 0.8333, 0.6667, 0.4074], ["N", 0.8333, 0.1667, 0.4074], ["Ga", 0.0, 0.5, 0.3668], ["Ga", 0.1667, 0.8333, 0.3668], ["Ga", 0.0, 0.0, 0.3668], ["Ga", 0.1667, 0.3333, 0.3668], ["Ga", 0.3333, 0.6667, 0.3668], ["Ga", 0.3333, 0.1667, 0.3668], ["Ga", 0.5, 0.5, 0.3668], ["Ga", 0.6667, 0.8333, 0.3668], ["Ga", 0.5, 0.0, 0.3668], ["Ga", 0.6667, 0.3333, 0.3668], ["Ga", 0.8333, 0.6667, 0.3668], ["Ga", 0.8333, 0.1667, 0.3668], ["N", 0.1667, 0.6667, 0.3535], ["N", 0.3333, 1.0, 0.3535], ["N", 0.1667, 0.1667, 0.3535], ["N", 0.3333, 0.5, 0.3535], ["N", 0.5, 0.8333, 0.3535], ["N", 0.5, 0.3333, 0.3535], ["N", 0.6667, 0.6667, 0.3535], ["N", 0.8333, 1.0, 0.3535], ["N", 0.6667, 0.1667, 0.3535], ["N", 0.8333, 0.5, 0.3535], ["N", 0.0, 0.8333, 0.3535], ["N", 1.0, 0.3333, 0.3535], ["H", 0.3333, 1.0, 0.3323], ["H", 0.1667, 0.1667, 0.3323], ["H", 0.3333, 0.5, 0.3323], ["H", 0.5, 0.8333, 0.3323], ["H", 0.6667, 0.6667, 0.3323], ["H", 0.6667, 0.1667, 0.3323], ["H", 0.8333, 0.5, 0.3323], ["H", 0.0, 0.8333, 0.3323], ["H", 1.0, 0.3333, 0.3323], ["Ga", 0.0053, 0.4936, 0.0019], ["Ga", 0.169, 0.8266, 0.999], ["Ga", 0.0088, 0.0001, 0.0021], ["Ga", 0.1725, 0.3319, 0.0009], ["Ga", 0.3369, 0.6667, 0.9997], ["Ga", 0.338, 0.1703, 0.0015], ["Ga", 0.5064, 0.5034, 0.9986], ["Ga", 0.6719, 0.8345, 0.0024], ["Ga", 0.498, 0.0002, 0.9983], ["Ga", 0.6664, 0.3325, 0.9982], ["Ga", 0.8403, 0.6622, 0.9983], ["Ga", 0.8365, 0.1607, 0.0017], ["N", 0.171, 0.6637, 0.014], ["N", 0.3317, 0.9975, 0.0129], ["N", 0.1719, 0.1671, 0.0149], ["N", 0.3401, 0.5019, 0.0126], ["N", 0.5031, 0.8369, 0.0132], ["N", 0.5056, 0.3382, 0.0136], ["N", 0.6753, 0.6664, 0.0129], ["N", 0.8396, 0.9971, 0.015], ["N", 0.6674, 0.1654, 0.0115], ["N", 0.8357, 0.4951, 0.0126], ["N", 0.0035, 0.8277, 0.0124], ["N", 0.0034, 0.3279, 0.0145], ["Ga", 0.1678, 0.6668, 0.0541], ["Ga", 0.3328, 0.9993, 0.0536], ["Ga", 0.1675, 0.1671, 0.0547], ["Ga", 0.3348, 0.5006, 0.0535], ["Ga", 0.4999, 0.8344, 0.0537], ["Ga", 0.5011, 0.3348, 0.0538], ["Ga", 0.6681, 0.666, 0.0536], ["Ga", 0.8342, 0.9997, 0.0548], ["Ga", 0.666, 0.1666, 0.0531], ["Ga", 0.8329, 0.4992, 0.0534], ["Ga", 0.0002, 0.8317, 0.0535], ["Ga", 0.0007, 0.3327, 0.0545], ["N", 0.0, 0.5, 0.0672], ["N", 0.1667, 0.8333, 0.0672], ["N", 0.0, 0.0, 0.0672], ["N", 0.1667, 0.3333, 0.0672], ["N", 0.3333, 0.6667, 0.0672], ["N", 0.3333, 0.1667, 0.0672], ["N", 0.5, 0.5, 0.0672], ["N", 0.6667, 0.8333, 0.0672], ["N", 0.5, 0.0, 0.0672], ["N", 0.6667, 0.3333, 0.0672], ["N", 0.8333, 0.6667, 0.0672], ["N", 0.8333, 0.1667, 0.0672], ["Ga", 0.0, 0.5, 0.1078], ["Ga", 0.1667, 0.8333, 0.1078], ["Ga", 0.0, 0.0, 0.1078], ["Ga", 0.1667, 0.3333, 0.1078], ["Ga", 0.3333, 0.6667, 0.1078], ["Ga", 0.3333, 0.1667, 0.1078], ["Ga", 0.5, 0.5, 0.1078], ["Ga", 0.6667, 0.8333, 0.1078], ["Ga", 0.5, 0.0, 0.1078], ["Ga", 0.6667, 0.3333, 0.1078], ["Ga", 0.8333, 0.6667, 0.1078], ["Ga", 0.8333, 0.1667, 0.1078], ["N", 0.1667, 0.6667, 0.1211], ["N", 0.3333, 1.0, 0.1211], ["N", 0.1667, 0.1667, 0.1211], ["N", 0.3333, 0.5, 0.1211], ["N", 0.5, 0.8333, 0.1211], ["N", 0.5, 0.3333, 0.1211], ["N", 0.6667, 0.6667, 0.1211], ["N", 0.8333, 1.0, 0.1211], ["N", 0.6667, 0.1667, 0.1211], ["N", 0.8333, 0.5, 0.1211], ["N", 0.0, 0.8333, 0.1211], ["N", 1.0, 0.3333, 0.1211], ["Ga", 0.1667, 0.6667, 0.1618], ["Ga", 0.3333, 1.0, 0.1618], ["Ga", 0.1667, 0.1667, 0.1618], ["Ga", 0.3333, 0.5, 0.1618], ["Ga", 0.5, 0.8333, 0.1618], ["Ga", 0.5, 0.3333, 0.1618], ["Ga", 0.6667, 0.6667, 0.1618], ["Ga", 0.8333, 1.0, 0.1618], ["Ga", 0.6667, 0.1667, 0.1618], ["Ga", 0.8333, 0.5, 0.1618], ["Ga", 0.0, 0.8333, 0.1618], ["Ga", 1.0, 0.3333, 0.1618], ["N", 0.0, 0.5, 0.175], ["N", 0.1667, 0.8333, 0.175], ["N", 0.0, 0.0, 0.175], ["N", 0.1667, 0.3333, 0.175], ["N", 0.3333, 0.6667, 0.175], ["N", 0.3333, 0.1667, 0.175], ["N", 0.5, 0.5, 0.175], ["N", 0.6667, 0.8333, 0.175], ["N", 0.5, 0.0, 0.175], ["N", 0.6667, 0.3333, 0.175], ["N", 0.8333, 0.6667, 0.175], ["N", 0.8333, 0.1667, 0.175], ["Ga", 0.0, 0.5, 0.2157], ["Ga", 0.1667, 0.8333, 0.2157], ["Ga", 0.0, 0.0, 0.2157], ["Ga", 0.1667, 0.3333, 0.2157], ["Ga", 0.3333, 0.6667, 0.2157], ["Ga", 0.3333, 0.1667, 0.2157], ["Ga", 0.5, 0.5, 0.2157], ["Ga", 0.6667, 0.8333, 0.2157], ["Ga", 0.5, 0.0, 0.2157], ["Ga", 0.6667, 0.3333, 0.2157], ["Ga", 0.8333, 0.6667, 0.2157], ["Ga", 0.8333, 0.1667, 0.2157], ["N", 0.1667, 0.6667, 0.229], ["N", 0.3333, 1.0, 0.229], ["N", 0.1667, 0.1667, 0.229], ["N", 0.3333, 0.5, 0.229], ["N", 0.5, 0.8333, 0.229], ["N", 0.5, 0.3333, 0.229], ["N", 0.6667, 0.6667, 0.229], ["N", 0.8333, 1.0, 0.229], ["N", 0.6667, 0.1667, 0.229], ["N", 0.8333, 0.5, 0.229], ["N", 0.0, 0.8333, 0.229], ["N", 1.0, 0.3333, 0.229], ["H", 0.3333, 1.0, 0.2501], ["H", 0.1667, 0.1667, 0.2501], ["H", 0.3333, 0.5, 0.2501], ["H", 0.5, 0.8333, 0.2501], ["H", 0.6667, 0.6667, 0.2501], ["H", 0.6667, 0.1667, 0.2501], ["H", 0.8333, 0.5, 0.2501], ["H", 0.0, 0.8333, 0.2501], ["H", 1.0, 0.3333, 0.2501], ["Ga", 0.6718, 0.5031, 0.9435], ["Si", 0.4789, 0.3476, 0.6318], ["O", 0.5447, 0.6561, 0.9045], ["O", 0.6123, 0.253, 0.7597], ["O", 0.3835, 0.8377, 0.8265], ["O", 0.0257, 0.0073, 0.9639], ["Ga", 0.4425, 0.768, 0.7988], ["Ga", 0.0509, 0.2066, 0.8832], ["O", 0.3404, 0.0592, 0.7542], ["Ga", 0.3437, 0.8366, 0.9417], ["Ga", 0.6032, 0.3809, 0.6917], ["O", 0.0517, 0.9163, 0.8919], ["Si", 0.2748, 0.3219, 0.753], ["Ga", 0.9523, 0.584, 0.6695], ["O", 0.1991, 0.89, 0.618], ["O", 0.4962, 0.1337, 0.8071], ["O", 0.823, 0.8749, 0.9198], ["O", 0.0471, 0.3279, 0.7998], ["O", 0.8058, 0.3126, 0.723], ["Si", 0.7443, 0.8811, 0.8003], ["O", 0.2749, 0.1231, 0.822], ["O", 0.48, 0.3605, 0.6639], ["Si", 0.5702, 0.5788, 0.8216], ["Ga", 0.9246, 0.8356, 0.6443], ["Ga", 0.9326, 0.3788, 0.784], ["O", 0.1199, 0.7044, 0.8489], ["O", 0.8181, 0.4235, 0.8008], ["O", 0.3717, 0.8836, 0.6638], ["Ga", 0.1804, 0.1586, 0.9443], ["O", 0.5932, 0.1561, 0.6616], ["Si", 0.7283, 0.9981, 0.8584], ["Si", 0.2204, 0.977, 0.8953], ["O", 0.8528, 0.6843, 0.6214], ["Si", 0.9436, 0.4048, 0.8953], ["Si", 0.1927, 0.1958, 0.8365], ["O", 0.4994, 0.2223, 0.7113], ["O", 0.854, 0.6241, 0.9586], ["O", 0.7936, 0.7371, 0.8764], ["O", 0.3272, 0.2169, 0.6201], ["Ga", 0.0089, 0.3036, 0.9469], ["O", 0.455, 0.0077, 0.9602], ["Ga", 0.3079, 0.0257, 0.7905], ["O", 0.346, 0.2014, 0.9641], ["O", 0.0411, 0.3638, 0.8772], ["O", 0.7363, 0.9799, 0.8257], ["O", 0.4949, 0.492, 0.6178], ["Ga", 0.0151, 0.6181, 0.9447], ["Ga", 0.5309, 0.6145, 0.7085], ["O", 0.8808, 0.9644, 0.7824], ["O", 0.6084, 0.0351, 0.7344], ["Si", 0.5286, 0.993, 0.6532], ["O", 0.6294, 0.3334, 0.96], ["Ga", 0.0058, 0.1448, 0.7902], ["O", 0.5611, 0.6861, 0.6709], ["O", 0.0919, 0.5928, 0.6428], ["O", 0.4918, 0.8353, 0.9206], ["Ga", 0.5182, 0.6602, 0.6343], ["O", 0.2901, 0.4626, 0.7686], ["O", 0.6862, 0.8522, 0.9644], ["Si", 0.6871, 0.8505, 0.6803], ["O", 0.8052, 0.3851, 0.8807], ["O", 0.876, 0.0157, 0.8743], ["O", 0.0339, 0.1145, 0.8268], ["O", 0.708, 0.732, 0.8142], ["O", 0.3689, 0.6932, 0.9617], ["Si", 0.7109, 0.1886, 0.7458], ["O", 0.822, 0.201, 0.7687], ["O", 0.3255, 0.6615, 0.8819], ["O", 0.016, 0.551, 0.7011], ["O", 0.17, 0.3184, 0.9629], ["Ga", 0.4192, 0.1216, 0.842], ["O", 0.5756, 0.1809, 0.9099], ["O", 0.6649, 0.8053, 0.619], ["O", 0.6121, 0.8496, 0.7795], ["Ga", 0.1929, 0.5008, 0.6417], ["O", 0.6297, 0.5307, 0.7116], ["Si", 0.8929, 0.8865, 0.8902], ["O", 0.368, 0.7718, 0.7638], ["O", 0.1919, 0.607, 0.8045], ["O", 0.5613, 0.5536, 0.8559], ["Ga", 0.2583, 0.5931, 0.7498], ["O", 0.656, 0.503, 0.9065], ["Ga", 0.1508, 0.1805, 0.6374], ["Ga", 0.8614, 0.9915, 0.9481], ["Ga", 0.472, 0.1685, 0.9402], ["Ga", 0.1859, 0.7013, 0.882], ["O", 0.6597, 0.8228, 0.7141], ["Ga", 0.5412, 0.8497, 0.7411], ["Si", 0.1692, 0.325, 0.6922], ["O", 0.5679, 0.262, 0.8582], ["O", 0.4048, 0.6546, 0.7239], ["Si", 0.6581, 0.2357, 0.8808], ["O", 0.0442, 0.171, 0.9215], ["O", 0.037, 0.5734, 0.907], ["O", 0.1496, 0.185, 0.7662], ["O", 0.8362, 0.8781, 0.6707], ["O", 0.1383, 0.1899, 0.674], ["O", 0.0581, 0.475, 0.7486], ["O", 0.2807, 0.0966, 0.9194], ["Ga", 0.7264, 0.2956, 0.6416], ["O", 0.599, 0.8526, 0.8695], ["O", 0.6042, 0.3274, 0.6178], ["Si", 0.2128, 0.7495, 0.8205], ["O", 0.6384, 0.9528, 0.6674], ["O", 0.2766, 0.3597, 0.8301], ["O", 0.7711, 0.4372, 0.6674], ["O", 0.1454, 0.3339, 0.6204], ["O", 0.0331, 0.7761, 0.6657], ["O", 0.3105, 0.9975, 0.8684], ["Si", 0.4604, 0.2094, 0.7433], ["Ga", 0.2357, 0.4631, 0.8077], ["O", 0.5464, 0.5532, 0.9602], ["O", 0.3469, 0.6379, 0.6215], ["Si", 0.6417, 0.6052, 0.8847], ["O", 0.5412, 0.994, 0.6194], ["O", 0.0227, 0.4775, 0.9642], ["O", 0.8503, 0.3116, 0.614], ["O", 0.1645, 0.7793, 0.961], ["O", 0.1903, 0.1825, 0.8705], ["O", 0.4412, 0.6088, 0.813], ["O", 0.0245, 0.3149, 0.7029], ["O", 0.4224, 0.3246, 0.7554], ["O", 0.1829, 0.8497, 0.8008], ["O", 0.5695, 0.4494, 0.8069], ["Si", 0.4825, 0.7556, 0.8913], ["Ga", 0.5355, 0.7114, 0.9448], ["O", 0.0175, 0.0109, 0.6226], ["Si", 0.9734, 0.4126, 0.7185], ["O", 0.2362, 0.8429, 0.9095], ["Ga", 0.6309, 0.3274, 0.7989], ["O", 0.8628, 0.1448, 0.9645], ["O", 0.8913, 0.3113, 0.9225], ["Ga", 0.1998, 0.8022, 0.6488], ["O", 0.2546, 0.4653, 0.6733], ["O", 0.7075, 0.1236, 0.8692], ["O", 0.2618, 0.3441, 0.7197]]}, "definitions": "The barrier for holes is the channel's valence edge less the insulator's, and that for electrons is the insulator's conduction edge less the channel's. By our own rule, the glass's valence edge passes over one filled level for every 20 anions, which in oxides usually puts it 0.2 to 0.7 eV under the highest, and with nitrogen can put it further. Its conduction edge passes over up to as many empty levels that are spread over fewer than ten atoms.", "run_times": ["r²SCAN and HSE06 on the channel's crystal (4 atoms): 11 s on 16 vCPUs (Intel Xeon).", "melt, quench and vibrations of the glass with PET-MAD, 6 runs (116 atoms): 2,761 to 3,453 s each on 4 vCPUs (AMD EPYC).", "r²SCAN relaxation of the glass in the DFT code, 6 runs (116 atoms): 217 to 787 s each on 16 vCPUs (AMD EPYC, Intel Xeon).", "levels of the glass in the DFT code, once with HSE06 and twice with dielectric-dependent PBE0, 6 runs (116 atoms): 516 to 884 s each on 16 vCPUs (AMD EPYC, Intel Xeon).", "melt and quench of the insulator on the channel with PET-MAD, 10 runs (304 atoms): 851 to 1,774 s each on 16 vCPUs (AMD EPYC, Intel Xeon).", "r²SCAN relaxation of the stack in the DFT code, 10 runs (394 atoms): 406 to 622 s each on 16 vCPUs (AMD EPYC, Intel Xeon)."]}